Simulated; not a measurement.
{"material": "amorphous Al₉₁Zr₉ oxynitride with 41% N", "nominal_atomic_percent": {"Al": 39.87, "N": 23.03, "O": 33.15, "Zr": 3.94}, "how_its_cells_were_made": "The learned potential PET-MAD-S 1.6 cooled 6 melts of about 101 atoms (starting temperature 3500 to 4200 K) at 76 to 240 K/ps, with its pressure corrected to DFT's, to 45% of their starting temperature, and then to 300 K in a few ps. VASP, in r²SCAN+rVV10 without spin, then relaxed each glass's atoms and volume at 0 K. Springs kept the hot anions from pairing. So fast a quench leaves more disorder than a real glass has, and the composition may really crystallise or unmix.", "cell": "Number 4 of 6. One cell's values scatter about the glass's.", "atoms_in_the_cell": {"Al": 42, "N": 24, "O": 35, "Zr": 4}, "structure": {"method": "A learned potential's quench, last relaxed in r²SCAN+rVV10 by our DFT code.", "cubic_cell_side_angstrom": 10.522, "positions_angstrom": {"Al": [[7.09, 8.02, 8.54], [10.14, 2.95, 3.54], [2.84, 4.04, 0.96], [3.01, 0.08, 8.69], [4.39, 8.05, 9.5], [8.75, 8.14, 0.01], [3.63, 1.5, 1.02], [6.6, 6.05, 0.18], [8.76, 9.93, 6.64], [0.64, 4.73, 9.43], [3.58, 4.92, 5.52], [10.19, 7.54, 8.2], [3.31, 9.5, 1.47], [0.68, 5.11, 6.41], [5.08, 8.85, 4.13], [4.32, 1.68, 4.97], [10.19, 7.67, 5.04], [1.32, 5.56, 3.41], [0.32, 9.43, 0.85], [2.16, 1.63, 3.15], [4.2, 6.29, 2.6], [3.8, 3.26, 9.21], [7.32, 0.4, 9.17], [8.36, 3.12, 9.49], [1.9, 8.67, 3.46], [6.05, 3.97, 3.63], [6.79, 0.76, 4.41], [5.36, 5.62, 7.86], [6.16, 3.25, 0.46], [2.4, 2.44, 6.84], [3.71, 7.97, 6.51], [5.6, 10.06, 6.92], [9.7, 2.55, 6.55], [2.54, 5.99, 8.51], [0.27, 2.17, 0.69], [7.6, 7.05, 2.84], [8.94, 9.54, 3.44], [6.06, 6.15, 5.07], [8.94, 5.04, 4.48], [1.81, 6.88, 0.73], [10.47, 10.27, 8.99], [7.85, 1.85, 1.71]], "N": [[2.55, 5.61, 1.97], [6.18, 2.49, 4.9], [6.48, 5.16, 6.52], [7.32, 5.48, 3.81], [7.21, 9.23, 10.0], [8.12, 6.75, 1.09], [10.08, 3.44, 10.02], [1.7, 8.5, 1.54], [7.32, 1.75, 10.42], [9.46, 2.5, 1.94], [10.2, 4.8, 3.1], [2.47, 4.46, 9.58], [4.38, 3.02, 0.39], [10.4, 8.6, 9.75], [5.24, 10.47, 5.09], [6.42, 8.44, 2.95], [10.14, 8.64, 6.65], [0.75, 5.98, 8.01], [7.42, 4.44, 10.35], [1.96, 2.42, 1.44], [3.66, 6.13, 7.06], [5.77, 6.86, 9.13], [4.69, 5.27, 4.11], [4.17, 9.22, 7.95]], "O": [[3.14, 1.86, 8.36], [2.73, 1.04, 5.84], [7.12, 9.09, 7.13], [5.36, 5.84, 1.38], [0.35, 5.88, 0.29], [3.82, 3.28, 6.16], [8.56, 7.13, 8.79], [3.74, 8.07, 3.16], [2.5, 8.77, 5.48], [1.39, 10.45, 7.99], [4.62, 8.61, 0.6], [2.81, 7.23, 9.73], [1.06, 7.18, 4.0], [9.84, 5.94, 5.68], [1.86, 4.94, 5.07], [0.19, 9.51, 4.11], [2.46, 10.4, 2.97], [3.06, 0.13, 10.46], [8.18, 10.31, 4.96], [4.72, 0.3, 1.79], [8.82, 7.8, 3.93], [3.72, 2.3, 3.48], [5.22, 7.72, 5.51], [7.43, 0.49, 2.73], [8.88, 0.19, 8.35], [9.15, 3.33, 5.05], [9.25, 9.32, 1.66], [6.2, 0.98, 7.81], [0.82, 1.91, 4.2], [0.79, 3.31, 6.91], [8.37, 2.96, 7.68], [6.61, 3.09, 2.19], [9.98, 0.88, 6.31], [0.23, 0.54, 0.05], [5.2, 3.91, 8.42]], "Zr": [[6.43, 3.18, 6.85], [9.27, 4.87, 1.14], [1.1, 10.29, 5.81], [6.3, 9.63, 1.35]]}}, "density": {"method": "The volume that VASP's r²SCAN+rVV10 gave after the learned potential's quench.", "known_error": "It was 4% from the measured density (root mean square) in 45 oxide glasses and dense films.", "g_per_cm3": 3.41}, "thermal_conductivity": {"method": "Calculated by the harmonic theory of Allen and Feldman, in r²SCAN+rVV10 without spin, by our plane-wave PAW DFT code. That relaxed the cell's atoms again at its volume, to 0.003 eV/Å, and found its force constants by perturbation theory, at 500 eV and Γ. They were interpolated to 4×4×4 wavevectors, with the long-ranged forces of the Born charges. A mode's diffusivity sums its couplings to the others by the heat flux, and we gave that sum's delta function a Gaussian's standard deviation of 1.5 meV, which is four spacings of the lower half of the modes. The modes have Bose–Einstein statistics, and the structure is frozen at every temperature. Anharmonicity, the long free paths of sound waves, any electrons' heat and a film's interfaces are left out.", "known_error": "It usually reads low, and it failed its check on films. For about 55 bulk oxide glasses at room temperature, it gave a median 0.8 of the measured value, and 0.65 to 1.1 for eight in ten. About a quarter of those were measured as diffusivities, which we multiplied by our own heat capacities. For 19 oxide and nitride films the median was 0.8 too, but that range was 0.5 to 1.6, and it predicted the changes between one laboratory's films no better than assuming none. In–Zn and In–Ga–Zn oxides read 0.45 to 0.75, and no oxide of Hf or Zr could be checked. Other temperatures are nearly unchecked, and the cold values can be much lower still, as Si₃N₄'s was at 100 K.", "cautions": ["Some of these results are doubtful; see the notes after them."], "at_300_k_w_per_m_k": 1.37, "along_x_y_and_z_at_300_k_w_per_m_k": [1.37, 1.33, 1.42], "by_temperature_w_per_m_k": {"100 K": 0.515, "150 K": 0.827, "200 K": 1.07, "250 K": 1.24, "300 K": 1.37, "400 K": 1.54, "500 K": 1.63, "600 K": 1.69}, "notes_on_the_results": {"cautions": ["In this cell, halving or doubling the Gaussian changes the value at 100 K by 10%."]}}, "dielectric_response": {"method": "Perturbation theory in r²SCAN+rVV10 by our DFT code, on a shifted 2×2×2 mesh, with the ions' part from the harmonic modes at Γ. One soft mode can dominate that part in a cell.", "known_error": "These weren't themselves checked against measurements. In 356 oxide cells both constants were a median 2% above those of a method in VASP, whose static constant erred by about 25% against measured oxides. That one was 1.6 to 1.8 times too high for five of nine films with much La or Zr, and only 0.4 to 0.6 of the four highest measured constants, those of Nb₂O₅, SrTa₂O₆, LaLuO₃ and a bismuth borate.", "electronic_dielectric_constant": 3.67, "static_dielectric_constant": 10.4, "mean_born_charges_e": {"Al": 2.7, "N": -2.39, "O": -2.1, "Zr": 4.43}}, "notes_on_the_results": {"remarks": ["1 of the 6 melts showed Bragg peaks at first, and ended amorphous only when cooled again, faster."]}, "run_times": ["r²SCAN+rVV10 relaxation, perturbation theory with a field and Allen–Feldman sums in our DFT code (105 atoms): 419 s on 16 vCPUs (AMD EPYC)."]}